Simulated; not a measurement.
{"formula": "YCuAl11", "space_group": "C2/m", "property": "orbital make-up of the electronic states", "method": {"name": "r²SCAN, with Löwdin's projections of the states", "program": "our DFT code", "known_error": "In our tests on 61 crystals, our DFT code and VASP agreed within 0.05 eV on a centre and 1 point on a share nine times in ten, but another choice of orbitals often changes a share by 10 to 60% of itself, and typically moves a centre by 0.1 eV, or by 0.3 for an early metal's d and 0.7 for a metal's p."}, "notes": ["Our DFT code projects the states on free atoms' orbitals, made orthogonal by Löwdin's method, and our own script averages over energy, so counts and shares are approximate.", "A shell's centre is the mean energy of the middle 80% of its filled states, over all its element's atoms, and its marks are the means around their 10% and 90% points. Its count includes its share of the bonds, so a formally empty shell has one too.", "Energies are from the Fermi level, and states are counted down to −12 eV, or −17 for Y 4d and Al 3p. A shell may have gaps between its marks, so its centre is a mean and needn't be a level. Weight in a distant band can pull a mark far out, and the centre too.", "Densities of states are of both spins, and are converged to about 5%, except beside narrow peaks and in dips. Those at the Fermi level are averaged over about 0.1 eV, so beside a steep edge they take in its tail.", "The rest of the states lies in shells that aren't named, such as most elements' outer s, or in no orbital, as between the atoms. Most metals' empty p shells aren't projected on, so their neighbours' counts and shares take in part of that weight.", "The d shell of Y is wide enough to take in part of the neighbours' states, so its weight in the filled states and at the Fermi level can be too high."], "values": {"filled_shells": {"Y 4d": {"electrons_per_atom": 2.2, "centre_eV": -2.58, "lower_mark_eV": -6.4, "upper_mark_eV": -0.3}, "Cu 3d": {"electrons_per_atom": 9.7, "centre_eV": -4.18, "lower_mark_eV": -5.1, "upper_mark_eV": -3.0}, "Al 3p": {"electrons_per_atom": 2.1, "centre_eV": -4.36, "lower_mark_eV": -8.7, "upper_mark_eV": -0.9}}, "states_at_the_fermi_level_per_eV_per_atom": 0.43, "mean_states_per_eV_per_atom_in_ranges_from_the_fermi_level": {"−1.5 to 0 eV": 0.37, "−0.3 to 0 eV": 0.43, "0 to 0.3 eV": 0.44, "0 to 1.5 eV": 0.44}, "shares_at_the_fermi_level_percent": {"Al 3p": 53, "Y 4d": 14, "Cu 3d": 2, "the rest": 31}, "states_at_the_fermi_level_per_eV_per_atom_of_its_element": {"Y 4d": 0.78, "Cu 3d": 0.13, "Al 3p": 0.27}}, "structure": {"cell": {"a": 5.195, "b": 12.693, "c": 7.014, "beta": 109.56}, "sites": [["Y", "2a", 0, 0, 0], ["Cu", "2d", 0, 0.5, 0.5], ["Al", "2c", 0, 0, 0.5], ["Al", "4e", 0.25, 0.25, 0], ["Al", "8j", 0.1046, 0.3922, 0.2256], ["Al", "8j", 0.1717, 0.1762, 0.355]], "relaxed_in": "r²SCAN", "starting_structure": "a calculated one from the Alexandria database"}, "ground_state": {"method": "r²SCAN", "program": "our DFT code", "energy_above_hull_meV_per_atom": 73, "magnetic_order": "none"}, "notes_on_the_results": {"notes": ["Within 1.5 eV of the Fermi level the density of states, per eV and atom and averaged over about 0.1 eV, is highest (0.47) at the upper end of that range. Within 1.5 eV of the Fermi level it is lowest (0.29) at the lower end of that range."]}, "run_times": {"this_property": ["Our DFT code, r²SCAN single point with density of states (13 atoms, 384 k-points, 2,250-point k-mesh for the density of states): 79 s on 16 vCPUs (Intel Xeon)."]}}